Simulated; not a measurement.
{"formula": "Ca3Ge3Mo2O12", "space_group": "Ia-3d", "property": "phonon spectrum", "method": {"name": "harmonic phonons by finite displacements in r²SCAN+U", "program": "The DFT code for the forces and phonopy 4.13 for the interpolation, with our own scripts for the force constants and sums", "known_error": "In our tests of r²SCAN on magnetic insulators, mostly with a U, the highest optical frequency at Γ, without any longitudinal shift, was typically 1% from the measured one and at worst 35% (17 crystals), and the entropy, which lacks the spins' part, up to 22% too low (4)."}, "notes": ["The force constants are from frozen waves at 2 distinct wavevectors, on a superlattice that is at least 12 Å across.", "The LO–TO splitting is from Born charges and ε∞ found by perturbation theory with PBEsol+U, on the crystal as relaxed in PBEsol+U, with a U of 4.38 eV on Mo, so the longitudinal modes and the highest frequency are less sure than the rest.", "The sums over the modes are given whether or not the crystal survives to each temperature, and leave out anharmonicity, thermal expansion and the spins' part.", "An instability between the calculated wavevectors could be missed, as could a weak one to a uniform strain.", "The Debye temperature is that of a Debye spectrum with the same mean frequency, and can lie far from the usual one, which rests on the sound waves.", "The dispersion's lines are in the reciprocal axes of the conventional cell, and run from Γ up to the wave that doubles the primitive cell. A point with * is interpolated, which is least sure for the lowest branches, and can make a real mode imaginary. At ζ = 0 the longitudinal modes have their shift for that direction. Only the lowest and the highest modes are listed, and … stands for the rest.", "The remaining notes are on the crystal's structure and ground state.", "The gap in r²SCAN+U may be too narrow, but a U on Mo or W can also open a gap in a crystal that is really a metal.", "r²SCAN+U can choose the wrong magnetic order, or give one to a crystal that really has none."], "structure": {"cell": {"a": 12.547}, "sites": [["Ca", "24c", 0.125, 0, 0.25], ["Ge", "24d", 0.375, 0, 0.25], ["Mo", "16a", 0, 0, 0], ["O", "96h", 0.0351, 0.0546, 0.6567]], "relaxed_in": "r²SCAN+U (U = 2.7 eV on Mo)", "starting_structure": "a calculated one from the Alexandria database"}, "values": {"has_imaginary_modes": false, "highest_frequency_cm-1": 816, "optical_frequencies_at_gamma_cm-1": [102, 102, 102, 113, 113, 113, 114, 114, 114, 114, 125, 133, 133, 136, 136, 141, 141, 141, 142, 142, 142, 148, 148, 148, 153, 153, 153, 155, 155, 155, 155, 155, 155, 164, 164, 164, 172, 172, 172, 173, 173, 173, 174, 174, 174, 177, 177, 177, 182, 188, 188, 188, 194, 194, 199, 199, 199, 211, 211, 211, 214, 214, 214, 216, 216, 216, 226, 226, 226, 226, 242, 242, 242, 243, 243, 245, 250, 250, 250, 254, 254, 254, 261, 261, 261, 263, 263, 263, 268, 268, 268, 268, 268, 271, 271, 271, 279, 279, 279, 281, 293, 293, 293, 293, 293, 298, 298, 298, 311, 311, 313, 313, 313, 318, 318, 318, 320, 320, 323, 333, 333, 333, 335, 336, 338, 338, 338, 340, 340, 367, 367, 367, 371, 371, 371, 378, 378, 378, 378, 389, 389, 391, 401, 401, 401, 405, 405, 405, 405, 405, 407, 407, 407, 409, 409, 409, 412, 412, 412, 418, 418, 432, 442, 442, 442, 465, 473, 473, 473, 476, 476, 476, 478, 478, 480, 480, 484, 484, 484, 485, 485, 485, 502, 502, 502, 504, 504, 504, 554, 667, 667, 667, 674, 674, 674, 680, 680, 680, 692, 692, 692, 696, 696, 696, 702, 702, 702, 712, 712, 718, 718, 718, 722, 722, 722, 743, 743, 747, 757, 760, 760, 760, 764, 764, 768, 768, 768, 773, 773, 777, 777, 777, 786, 805, 816, 816, 816], "frequencies_at_zone_boundary_cm-1": {"H": [80, 80, 80, 80, 80, 80, 91, 91, 91, 91, 93, 93, 136, 136, 136, 136, 136, 136, 150, 150, 150, 150, 152, 152, 152, 152, 152, 152, 152, 152, 164, 164, 164, 164, 164, 164, 164, 164, 164, 164, 167, 167, 167, 167, 167, 167, 183, 183, 183, 183, 183, 183, 185, 185, 185, 185, 191, 191, 197, 197, 197, 197, 197, 197, 209, 209, 222, 222, 233, 233, 233, 233, 233, 233, 239, 239, 239, 239, 239, 239, 253, 253, 253, 253, 260, 260, 260, 260, 260, 260, 262, 262, 262, 262, 277, 277, 277, 277, 277, 277, 286, 286, 288, 288, 288, 288, 288, 288, 299, 299, 299, 299, 299, 299, 324, 324, 324, 324, 324, 324, 336, 336, 345, 345, 345, 345, 352, 352, 352, 352, 352, 352, 356, 356, 356, 356, 356, 356, 379, 379, 379, 379, 379, 379, 394, 394, 394, 394, 394, 394, 402, 402, 402, 402, 412, 412, 412, 412, 412, 412, 417, 417, 433, 433, 433, 433, 433, 433, 469, 469, 469, 469, 469, 469, 476, 476, 476, 476, 485, 485, 485, 485, 485, 485, 502, 502, 519, 519, 519, 519, 519, 519, 669, 669, 669, 669, 680, 680, 680, 680, 680, 680, 689, 689, 698, 698, 698, 698, 710, 710, 710, 710, 710, 710, 735, 735, 735, 735, 735, 735, 763, 763, 763, 763, 763, 763, 774, 774, 774, 774, 774, 774, 788, 788, 802, 802, 802, 802, 802, 802]}, "dispersion_cm-1": {"(ζ, 0, 0)": {"ζ = 0": [0, 0, 0, 102, 102, 103, 113, 113, 113, 114, 115, 115, 115, 125, 133, 133, 136, 136, 141, 141, 141, 142, 142, 142, 148, 148, 148, 153, 153, 153, 155, 155, "…", 777, 777, 777, 786, 787, 805, 816, 816, 816], "ζ = 1/2*": [42, 42, 85, 94, 97, 99, 99, 103, 103, 103, 107, 117, 120, 120, 127, 127, 135, 137, 143, 146, "…", 788, 796, 805, 811, 811, 813], "ζ = 1": [80, 80, 80, 80, 80, 80, 91, 91, 91, 91, 93, 93, 136, 136, 136, 136, 136, 136, 150, 150, 150, 150, 152, 152, 152, 152, 152, 152, 152, 152, 164, 164, 164, 164, 165, 165, 165, 165, 165, 165, 167, 167, 167, 167, 167, 167, 183, 183, 183, 183, 183, 183, 185, 185, 185, 185, 191, 191, 197, 197, 197, 197, 197, 197, 209, 209, "…", 735, 735, 735, 735, 735, 735, 763, 763, 763, 763, 763, 763, 774, 774, 774, 774, 774, 774, 788, 788, 802, 802, 802, 802, 802, 802]}, "(ζ, ζ, 0)": {"ζ = 0": [0, 0, 0, 102, 102, 103, 113, 113, 113, 114, 115, 115, 115, 125, 133, 133, 136, 136, 141, 141, 141, 142, 142, 142, 148, 148, 148, 153, 153, 153, 155, 155, "…", 777, 777, 777, 786, 787, 805, 816, 816, 816], "ζ = 1/4*": [30, 39, 61, 92, 100, 102, 105, 109, 111, 112, 114, 116, 117, 124, 128, "…", 792, 805, 813, 815, 815], "ζ = 1/2*": [60, 60, 76, 76, 103, 103, 110, 110, 113, 113, 116, 116, 117, 117, 124, 124, 129, 129, 143, 143, 146, 146, 148, 148, 150, 150, 152, 152, 154, 154, "…", 773, 773, 784, 784, 791, 791, 807, 807, 814, 814]}, "(ζ, ζ, ζ)": {"ζ = 0": [0, 0, 0, 102, 102, 103, 113, 113, 113, 114, 115, 115, 115, 125, 133, 133, 136, 136, 141, 141, 141, 142, 142, 142, 148, 148, 148, 153, 153, 153, 155, 155, "…", 777, 777, 777, 786, 787, 805, 816, 816, 816], "ζ = 1/2*": [84, 84, 84, 84, 86, 86, 86, 86, 128, 128, 128, 128, 134, 134, 134, 134, 135, 135, 135, 135, 137, 137, 137, 137, 149, 149, 149, 149, 157, 157, 157, 157, 163, 163, 163, 163, 165, 165, 165, 165, 170, 170, 170, 170, 174, 174, 174, 174, 174, 174, 174, 174, 175, 175, 175, 175, 191, 191, 191, 191, "…", 761, 761, 761, 761, 769, 769, 769, 769, 770, 770, 770, 770, 788, 788, 788, 788, 811, 811, 811, 811], "ζ = 1": [80, 80, 80, 80, 80, 80, 91, 91, 91, 91, 93, 93, 136, 136, 136, 136, 136, 136, 150, 150, 150, 150, 152, 152, 152, 152, 152, 152, 152, 152, 164, 164, 164, 164, 165, 165, 165, 165, 165, 165, 167, 167, 167, 167, 167, 167, 183, 183, 183, 183, 183, 183, 185, 185, 185, 185, 191, 191, 197, 197, 197, 197, 197, 197, 209, 209, "…", 735, 735, 735, 735, 735, 735, 763, 763, 763, 763, 763, 763, 774, 774, 774, 774, 774, 774, 788, 788, 802, 802, 802, 802, 802, 802]}}, "density_of_states": {"bin_width_cm-1": 50, "percent_of_modes": [0, 2, 8, 15, 9, 12, 8, 8, 8, 7, 3, 0, 0, 7, 5, 7, 2]}, "mean_frequency_cm-1": 376, "mean_frequency_by_element_cm-1": {"Ca": 212, "Ge": 300, "Mo": 233, "O": 459}, "debye_temperature_of_the_mean_frequency_K": 720, "widest_gap_cm-1": 113, "branch_groups": [{"branches": 192, "range_cm-1": [0, 554], "kinetic_energy_percent": {"O": 53, "Ca": 19, "Ge": 16, "Mo": 12}}, {"branches": 28, "range_cm-1": [667, 747], "kinetic_energy_percent": {"O": 85, "Ge": 15}}, {"branches": 20, "range_cm-1": [757, 816], "kinetic_energy_percent": {"O": 93}}], "zero_point_energy_meV_per_atom": 69.8, "vibrational_free_energy_meV_per_atom": {"50 K": 70, "100 K": 69, "200 K": 61, "298 K": 46, "600 K": -35, "1000 K": -198}, "vibrational_entropy_J_per_K_mol_atoms": {"50 K": 0.7, "100 K": 3.7, "200 K": 11.3, "298 K": 18.0, "600 K": 32.8, "1000 K": 44.9}, "isochoric_heat_capacity_J_per_K_mol_atoms": {"50 K": 2.0, "100 K": 7.2, "200 K": 14.7, "298 K": 18.7, "600 K": 22.9, "1000 K": 24.2}, "isochoric_specific_heat_at_298_K_J_per_g_K": 0.518, "mean_on_site_force_constant_N_per_m": {"Ca": 119, "Ge": 565, "Mo": 388, "O": 237}, "rms_displacement_along_one_axis_at_298_K_Å": {"Ca": 0.08, "Ge": 0.062, "Mo": 0.059, "O": 0.079}, "rms_displacement_along_one_axis_at_0_K_Å": {"Ca": 0.047, "Ge": 0.034, "Mo": 0.032, "O": 0.055}}, "ground_state": {"method": "r²SCAN+U", "program": "dft", "energy_above_hull_meV_per_atom": 0, "magnetic_order": "antiferromagnetic"}, "notes_on_the_results": {"notes": ["The optical frequencies at Γ are without the shift of the longitudinal modes, which takes none above the highest.", "The zone's boundary is listed only where a wave doubles the cell. The softest mode there has 32% of its kinetic energy on Ge, 26% on Mo, 26% on O and 16% on Ca.", "The forces are those of its calculated antiferromagnetic order at 0 K."]}, "run_times": {"this_property": ["r²SCAN+U single point, 19 runs (spin-polarised): from 56 s (80 atoms, 32 k-points) to 12 min (160 atoms, 16 k-points) on 16 vCPUs, summing to 77 min.", "PBEsol+U single point, 2 runs (80 atoms, spin-polarised): 21 s (3×3×3 k-mesh) and 34 s (4×4×4 k-mesh) on 16 vCPUs.", "PBEsol+U relaxation (80 atoms, 3×3×3 k-mesh, spin-polarised, 6 steps): 41 s on 16 vCPUs (AMD EPYC).", "PBEsol+U single point with band energies, 2 runs (80 atoms, 4×4×4 k-mesh, spin-polarised): 42 s (bands at 8 k-points) and 51 s (bands at 4 k-points) on 16 vCPUs (AMD EPYC).", "PBEsol+U DFPT permittivity and Born charges with their ground state (80 atoms, 3×3×3 k-mesh, further k-points of its own for the field's response, spin-polarised): 3.4 min on 16 vCPUs (AMD EPYC).", "phonopy, phonon spectrum and thermal properties from given force constants (80 atoms): 30 s on 4 vCPUs (Intel Xeon).", "phonopy, phonon density of states from given force constants (80 atoms): 5 s on 4 vCPUs (Intel Xeon).", "phonopy, phonon dispersion from given force constants (80 atoms): 6 s on 4 vCPUs (Intel Xeon).", "Together these used 22 vCPU-hours."]}}